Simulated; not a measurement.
{"material": "amorphous SiO₂/largely crystalline HfO₂ with an oxide layer of 75% Li and 25% Na", "family": "dipole layers between amorphous silica and largely crystalline hafnia", "design": {"dopant": "Li", "codopant": "Na", "share": 25}, "added_cations_1e14_per_cm2": {"Li": 5.44, "Na": 1.81}, "method": "Learned potentials made this structure. NEP89 quenched the two films, and PET-MAD relaxed them, and then, with every mass set to 25 u, melted the middle of the stack at 5000 K, held it at 3200 K for 4.5 ps, cooled it to 1400 K in 9 ps and then to 100 K, and relaxed it. r²SCAN at 500 eV (PAW, Γ point, dipole correction) then relaxed it for up to 12 steps, towards 0.12 eV/Å. Atoms tagged 0 stayed where the potentials put them, and those tagged 2 moved as one body. The undoped stacks' and crystalline oxides' values were calculated beforehand in the DFT code, with the same PAW files. A threshold shift is the vacuum step of a blank, which is the same stack with a layer of HfO₂, less this stack's.", "check_against_measurements": "This method missed its check: for six elements, differences between mean shifts were 0.32 V off, where 0.25 was allowed and predicting no change gives 0.44. That supports a large change's direction, and not its size. The other quantities are unchecked. No measured shift was compared for Li. No measured shift was compared for Na.", "limits": "There is no silicon channel, gate metal or fixed charge, and the layer was put at the interface by hand. The potentials have no explicit long-range electrostatics. PET-MAD's energies favour large dipoles more than r²SCAN's do, so it probably exaggerates differences between layers. The slab's free faces can set its gap. The melt's height is fixed by an assumed volume for each oxide, which the added thickness mostly repeats.", "note": "This is one small glass. Its step scatters from glass to glass by 0.6 to 1.2 V, depending on the layer, so only the mean of many is a prediction. A state's shares are as the DFT code divides it among the atoms, and another division would give other shares.", "zero_of_the_shifts": "The blank only adds HfO₂ to HfO₂, which should shift nothing, yet its vacuum step lies 0.26 ± 0.05 V from that of the stack with no layer, for an unknown cause. So the zero of these shifts is unsure by about that much, and those from the blank were mostly more negative than the measured ones.", "threshold_shift_of_all_cells_V": {"mean": -1.028, "standard_error": 0.078, "cells": 127, "mean_from_the_stack_with_no_layer": -0.762}, "r2SCAN": {"vacuum_step_hafnia_less_silica_eV": -1.641, "slab_gap_eV": 3.992, "highest_filled_state_shares": {"O": 0.93, "Si": 0.01, "Hf": 0.04, "Na": 0.0, "Li": 0.01}, "lowest_empty_state_shares": {"O": 0.39, "Si": 0.0, "Hf": 0.61, "Na": 0.0, "Li": 0.0}, "threshold_shift_V": -0.184, "largest_force_left_eV_per_angstrom": 0.115, "dopants": {"Li": {"effective_coordination_number": 2.72, "oxygen_bond_angstrom": 1.909, "share_of_its_oxygens_on_Si": 0.4, "share_of_its_oxygens_on_Hf": 0.67}, "Na": {"effective_coordination_number": 3.75, "oxygen_bond_angstrom": 2.326, "share_of_its_oxygens_on_Si": 0.71, "share_of_its_oxygens_on_Hf": 0.57}}, "Si_O_Si_bridges": 43, "oxygens_on_one_Si": 10, "O_O_bonds": 0}, "structure_from_the_learned_potentials": {"cell_angstrom": [10.5, 10.5, 28.0], "elements": "O Si O O O O O O Si Si O O O Si O O O Si O O Si O O O Si Si O Si Si Si Si O O O O O O Si Si O Si O Si O O O O O Si Si O O O Si O O O Si O O Si O Si O O Si Si O O O O O Hf O O O Hf O O O O O O O O O Hf O Hf O O O O O O O Hf O O O O O Hf O Hf O O O Hf O Hf Hf Hf O O O Hf O Hf Hf O O O Hf Hf O Hf O Hf O O Hf O O O Hf O Hf Hf Hf O Hf O O Na Li Li O Li Li Li Li O O O Na", "tags": "110000110001111101010001101100011000100010010101110001001001010101101000212111222211222212122122111221111212222212121111211221222122111112122111111111111111", "positions_angstrom": [[9.596, 3.949, 12.29], [0.826, 1.109, 9.527], [7.84, 9.416, 5.856], [8.157, 5.403, 7.646], [1.144, 0.239, 6.103], [3.814, 4.537, 5.844], [6.623, 8.829, 10.483], [6.69, 0.89, 9.917], [5.002, 1.686, 6.379], [2.759, 5.348, 6.806], [5.724, 2.92, 5.633], [3.548, 0.093, 12.279], [4.339, 10.151, 9.85], [3.131, 9.764, 10.897], [7.066, 4.558, 11.699], [6.085, 7.632, 12.751], [7.448, 3.324, 9.154], [8.637, 4.999, 11.542], [1.737, 1.59, 8.225], [4.614, 1.548, 16.568], [8.158, 5.497, 6.018], [0.932, 2.723, 5.905], [3.029, 6.828, 6.225], [9.17, 5.025, 10.005], [9.644, 7.957, 11.88], [9.995, 9.21, 8.909], [9.88, 8.473, 10.342], [0.318, 2.835, 12.202], [6.322, 9.556, 6.422], [4.019, 7.942, 6.84], [8.679, 4.283, 8.696], [5.189, 5.672, 10.249], [8.844, 6.527, 12.011], [1.177, 5.092, 6.705], [6.14, 9.698, 8.04], [0.122, 8.522, 5.86], [10.426, 1.617, 13.154], [4.744, 5.787, 8.702], [5.435, 4.437, 6.087], [9.903, 0.354, 8.958], [5.507, 4.367, 11.267], [5.652, 0.36, 5.762], [0.051, 3.935, 6.483], [4.391, 4.224, 12.367], [9.838, 3.474, 7.878], [5.24, 3.047, 10.311], [8.956, 8.503, 7.896], [1.798, 0.083, 10.369], [5.314, 2.321, 15.225], [6.227, 2.291, 9.265], [4.578, 7.365, 8.277], [5.369, 8.294, 6.009], [9.338, 4.465, 5.529], [6.857, 8.872, 12.099], [8.583, 6.984, 5.618], [2.973, 9.179, 6.75], [0.495, 2.303, 10.593], [1.333, 9.26, 6.707], [5.412, 1.902, 7.924], [1.702, 3.601, 12.627], [9.041, 8.372, 6.274], [3.083, 8.226, 11.218], [1.845, 1.586, 6.606], [8.462, 9.027, 12.432], [5.596, 4.886, 7.65], [4.754, 10.456, 13.379], [5.925, 9.985, 9.59], [3.397, 1.702, 6.196], [6.909, 2.333, 15.412], [3.217, 5.222, 8.389], [0.969, 8.95, 8.264], [6.674, 5.241, 5.389], [6.478, 7.796, 22.185], [4.471, 9.584, 18.711], [10.434, 6.058, 22.558], [6.847, 6.488, 15.312], [8.017, 2.31, 17.056], [3.98, 2.434, 18.984], [2.376, 9.554, 22.606], [5.18, 9.545, 22.555], [2.694, 4.298, 20.782], [10.475, 4.309, 20.595], [7.18, 0.532, 17.725], [4.814, 1.444, 13.968], [2.376, 6.048, 22.599], [7.95, 0.799, 20.794], [6.476, 0.797, 22.182], [7.622, 9.55, 22.611], [10.185, 4.329, 18.488], [10.481, 0.8, 20.598], [6.424, 2.88, 18.261], [10.426, 2.561, 22.549], [2.7, 0.799, 20.79], [3.492, 4.332, 17.287], [5.231, 7.79, 20.597], [7.953, 7.803, 20.801], [2.651, 6.222, 17.081], [1.959, 5.615, 15.345], [4.684, 3.778, 15.03], [5.224, 4.295, 20.589], [2.37, 2.553, 22.6], [4.571, 9.28, 14.458], [5.418, 0.953, 18.434], [1.797, 8.056, 17.534], [2.691, 2.428, 17.059], [10.483, 7.815, 20.606], [1.083, 2.899, 18.19], [7.947, 4.305, 20.788], [3.814, 6.048, 21.072], [7.617, 2.55, 22.6], [9.065, 6.053, 21.085], [1.226, 4.302, 22.178], [5.17, 7.338, 14.597], [5.229, 0.792, 20.594], [4.374, 7.353, 16.601], [5.179, 6.041, 22.55], [5.325, 7.687, 18.4], [1.924, 0.572, 17.553], [0.056, 7.672, 18.377], [7.873, 6.332, 16.958], [5.175, 2.548, 22.547], [6.345, 5.753, 18.184], [9.557, 7.425, 16.68], [1.232, 7.803, 22.188], [1.227, 0.802, 22.183], [2.114, 2.804, 15.254], [3.816, 9.549, 21.077], [7.622, 6.046, 22.609], [9.06, 2.554, 21.075], [3.943, 6.166, 18.986], [10.432, 9.561, 22.569], [3.811, 2.549, 21.071], [8.801, 4.327, 16.978], [3.738, 6.392, 13.674], [9.751, 9.575, 18.778], [5.044, 4.304, 18.536], [9.153, 6.121, 18.984], [6.472, 4.298, 22.177], [0.148, 0.936, 18.357], [9.069, 9.554, 21.089], [2.701, 7.801, 20.793], [3.012, 4.384, 14.044], [9.707, 1.262, 16.63], [1.072, 5.75, 18.259], [0.069, 6.806, 14.722], [8.232, 9.527, 17.503], [0.464, 1.834, 14.931], [7.086, 8.109, 17.707], [4.472, 7.036, 11.668], [9.287, 0.243, 12.975], [2.192, 7.626, 12.705], [2.906, 9.509, 17.396], [0.393, 7.957, 12.83], [9.193, 2.477, 18.963], [6.198, 10.256, 12.634], [3.3, 2.331, 11.453]]}, "structure_after_r2SCAN": {"cell_angstrom": [10.5, 10.5, 28.0], "elements": "O Si O O O O O O Si Si O O O Si O O O Si O O Si O O O Si Si O Si Si Si Si O O O O O O Si Si O Si O Si O O O O O Si Si O O O Si O O O Si O O Si O Si O O Si Si O O O O O Hf O O O Hf O O O O O O O O O Hf O Hf O O O O O O O Hf O O O O O Hf O Hf O O O Hf O Hf Hf Hf O O O Hf O Hf Hf O O O Hf Hf O Hf O Hf O O Hf O O O Hf O Hf Hf Hf O Hf O O Na Li Li O Li Li Li Li O O O Na", "tags": "110000110001111101010001101100011000100010010101110001001001010101101000212111222211222212122122111221111212222212121111211221222122111112122111111111111111", "positions_angstrom": [[9.508, 3.983, 12.28], [0.789, 1.149, 9.508], [7.84, 9.416, 5.856], [8.157, 5.403, 7.646], [1.144, 0.239, 6.103], [3.814, 4.537, 5.844], [6.505, 8.89, 10.499], [6.629, 0.92, 9.936], [5.002, 1.686, 6.379], [2.759, 5.348, 6.806], [5.724, 2.92, 5.633], [3.532, 0.23, 12.172], [4.257, 10.195, 9.752], [3.083, 9.841, 10.846], [7.013, 4.613, 11.706], [5.942, 7.78, 12.766], [7.448, 3.324, 9.154], [8.576, 5.051, 11.53], [1.737, 1.59, 8.225], [4.31, 1.809, 16.483], [8.158, 5.497, 6.018], [0.932, 2.723, 5.905], [3.029, 6.828, 6.225], [9.13, 5.062, 10.002], [9.548, 8.025, 11.876], [9.995, 9.21, 8.909], [9.829, 8.492, 10.339], [0.246, 2.902, 12.13], [6.322, 9.556, 6.422], [4.019, 7.942, 6.84], [8.679, 4.283, 8.696], [5.187, 5.723, 10.241], [8.794, 6.574, 12.022], [1.177, 5.092, 6.705], [6.14, 9.698, 8.04], [0.122, 8.522, 5.86], [10.386, 1.673, 13.078], [4.744, 5.787, 8.702], [5.435, 4.437, 6.087], [9.903, 0.354, 8.958], [5.456, 4.432, 11.271], [5.652, 0.36, 5.762], [0.051, 3.935, 6.483], [4.298, 4.372, 12.334], [9.838, 3.474, 7.878], [5.212, 3.102, 10.314], [8.956, 8.503, 7.896], [1.726, 0.131, 10.372], [5.052, 2.548, 15.154], [6.198, 2.325, 9.275], [4.578, 7.365, 8.277], [5.369, 8.294, 6.009], [9.338, 4.465, 5.529], [6.742, 8.989, 12.103], [8.583, 6.984, 5.618], [2.973, 9.179, 6.75], [0.421, 2.37, 10.53], [1.333, 9.26, 6.707], [5.412, 1.902, 7.924], [1.605, 3.725, 12.51], [9.041, 8.372, 6.274], [3.01, 8.318, 11.216], [1.845, 1.586, 6.606], [8.356, 9.093, 12.397], [5.596, 4.886, 7.65], [4.678, 10.644, 13.324], [5.852, 10.032, 9.563], [3.397, 1.702, 6.196], [6.642, 2.609, 15.347], [3.217, 5.222, 8.389], [0.969, 8.95, 8.264], [6.674, 5.241, 5.389], [6.17, 8.188, 22.098], [4.148, 9.963, 18.629], [10.126, 6.45, 22.472], [6.569, 6.664, 15.305], [7.724, 2.685, 16.993], [3.677, 2.821, 18.895], [2.068, 9.946, 22.519], [4.873, 9.938, 22.468], [2.387, 4.691, 20.695], [10.167, 4.702, 20.508], [6.896, 0.914, 17.712], [4.649, 1.65, 13.878], [2.069, 6.44, 22.513], [7.643, 1.192, 20.707], [6.169, 1.189, 22.095], [7.315, 9.942, 22.524], [9.897, 4.707, 18.412], [10.174, 1.193, 20.511], [6.1, 3.269, 18.128], [10.119, 2.953, 22.462], [2.393, 1.191, 20.704], [3.211, 4.7, 17.185], [4.924, 8.183, 20.51], [7.645, 8.196, 20.714], [2.344, 6.572, 16.961], [1.705, 5.91, 15.226], [4.392, 3.992, 14.981], [4.916, 4.688, 20.502], [2.063, 2.945, 22.514], [4.436, 9.506, 14.426], [5.12, 1.316, 18.359], [1.498, 8.425, 17.398], [2.406, 2.792, 16.987], [10.175, 8.207, 20.519], [0.786, 3.282, 18.088], [7.639, 4.697, 20.702], [3.507, 6.44, 20.985], [7.31, 2.942, 22.513], [8.757, 6.446, 20.998], [0.919, 4.694, 22.091], [4.944, 7.546, 14.555], [4.922, 1.184, 20.507], [4.084, 7.662, 16.515], [4.872, 6.434, 22.464], [5.007, 8.065, 18.312], [1.622, 0.945, 17.489], [-0.228, 8.062, 18.271], [7.585, 6.693, 16.956], [4.868, 2.941, 22.46], [6.055, 6.154, 18.195], [9.248, 7.807, 16.602], [0.925, 8.196, 22.102], [0.92, 1.195, 22.096], [1.811, 3.11, 15.182], [3.508, 9.941, 20.99], [7.315, 6.439, 22.522], [8.753, 2.946, 20.988], [3.611, 6.542, 18.899], [10.125, 9.954, 22.482], [3.503, 2.942, 20.984], [8.51, 4.697, 16.913], [3.549, 6.586, 13.587], [9.452, 9.954, 18.688], [4.742, 4.694, 18.454], [8.857, 6.51, 18.902], [6.165, 4.69, 22.09], [-0.153, 1.315, 18.274], [8.761, 9.946, 21.002], [2.394, 8.194, 20.706], [2.784, 4.619, 13.956], [9.407, 1.615, 16.552], [0.765, 6.125, 18.14], [-0.241, 6.989, 14.699], [7.924, 9.904, 17.41], [0.212, 2.049, 14.886], [6.748, 8.501, 17.589], [4.344, 7.085, 11.674], [9.249, 0.295, 12.878], [2.068, 7.778, 12.71], [2.596, 9.891, 17.287], [0.273, 8.116, 12.85], [8.89, 2.863, 18.883], [6.154, 10.404, 12.653], [3.238, 2.455, 11.449]]}, "run_times": ["melt and quench of 2 cells with the learned potential PET-MAD, 64 runs (156 atoms): 2,222 to 4,991 s each on 4 vCPUs (AMD EPYC, Intel Xeon).", "r²SCAN relaxation, 127 runs (156 atoms): 95 to 758 s each on 16 vCPUs (AMD EPYC, Intel Xeon).", "HSE06 single point, 4 runs (156 atoms): 324 to 595 s each on 16 vCPUs (AMD EPYC, Intel Xeon)."]}